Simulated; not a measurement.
{"formula": "IrSbS", "space_group": "Pca2_1", "property": "orbital make-up of the electronic states", "method": {"name": "r²SCAN, with Löwdin's projections of the states", "program": "our DFT code", "known_error": "In our tests on 61 crystals, our DFT code and VASP agreed within 0.05 eV on a centre and 1 point on a share nine times in ten, but another choice of orbitals often changes a share by 10 to 60% of itself, and typically moves a centre by 0.1 eV, or by 0.3 for an early metal's d and 0.7 for a metal's p."}, "notes": ["Our DFT code projects the states on free atoms' orbitals, made orthogonal by Löwdin's method, and our own script averages over energy, so counts and shares are approximate.", "A shell's centre is the mean energy of the middle 80% of its filled states, over all its element's atoms, and its marks are the means around their 10% and 90% points. Its count includes its share of the bonds, so a formally empty shell has one too.", "Energies are from the valence-band top, and states are counted down to −12 eV, or −17 for Sb 5s, Sb 5p and S 3p. A shell may have gaps between its marks, so its centre is a mean and needn't be a level. Weight in a distant band can pull a mark far out, and the centre too.", "The shares of the highest filled and the lowest empty state are means over any states that are degenerate with them. Those within 0.3 eV can differ, since a flatter band nearby can outweigh that state.", "The rest of the states lies in shells that aren't named, such as most elements' outer s, or in no orbital, as between the atoms. Most metals' empty p shells aren't projected on, so their neighbours' counts and shares take in part of that weight.", "These states are calculated without spin–orbit coupling, which would split Ir 5d and Sb 5p.", "The remaining notes are on the crystal's structure and ground state.", "The gap in r²SCAN is typically 20 to 30% too narrow, by our tests."], "values": {"filled_shells": {"Ir 5d": {"electrons_per_atom": 8.0, "centre_eV": -2.36, "lower_mark_eV": -5.3, "upper_mark_eV": -0.8}, "Sb 5s": {"electrons_per_atom": 1.6, "centre_eV": -9.14, "lower_mark_eV": -11.7, "upper_mark_eV": -4.1}, "Sb 5p": {"electrons_per_atom": 3.0, "centre_eV": -3.45, "lower_mark_eV": -8.0, "upper_mark_eV": -0.7}, "S 3p": {"electrons_per_atom": 4.5, "centre_eV": -4.04, "lower_mark_eV": -6.6, "upper_mark_eV": -0.8}}, "shares_within_0.3_eV_of_the_valence_band_top_percent": {"Ir 5d": 35, "S 3p": 31, "Sb 5p": 27, "Sb 5s": 1, "the rest": 6}, "shares_within_0.3_eV_of_the_conduction_band_bottom_percent": {"S 3p": 28, "Ir 5d": 28, "Sb 5p": 24, "Sb 5s": 9, "the rest": 11}, "shares_of_the_highest_filled_state_percent": {"S 3p": 36, "Sb 5p": 31, "Ir 5d": 27, "the rest": 6}, "shares_of_the_lowest_empty_state_percent": {"S 3p": 36, "Sb 5p": 27, "Ir 5d": 19, "Sb 5s": 8, "the rest": 10}}, "structure": {"cell": {"a": 6.079, "b": 6.066, "c": 6.079}, "sites": [["Ir", "4a", 0.0093, 0.2347, 0], ["Sb", "4a", 0.1194, 0.6344, 0.1166], ["S", "4a", 0.118, 0.1266, 0.3795]], "relaxed_in": "r²SCAN", "starting_structure": "a calculated one from the Materials Project"}, "ground_state": {"method": "r²SCAN", "program": "our DFT code", "energy_above_hull_meV_per_atom": 0, "magnetic_order": "none"}, "run_times": {"this_property": ["Our DFT code, r²SCAN single point with density of states (12 atoms, 4×4×4 k-mesh, 9×9×9 k-mesh for the density of states): 28 s on 16 vCPUs (AMD EPYC)."]}}